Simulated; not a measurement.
{"film": "amorphous MgSiO₃", "guest": "Mn", "charge": "0", "method": "Plane-wave PAW DFT in our DFT code, at Γ, in fixed periodic cells with one added atom of the guest. Many starts were proposed by a learned potential, and r²SCAN found every structure here, with a cutoff of 330 eV, coarse grids and a held total spin. Energies are single points at those structures, with a free spin and the program's search for lower electronic states, in r²SCAN, r²SCAN+rVV10 and PBEsol at 570 eV, and in HSE06 and DD-PBE0 at 510 eV. (The cutoffs are smooth, and the program's warnings quote their upper ends, 10% higher.) Another method may prefer another site, spin or path than r²SCAN's. DD-PBE0 is PBE0 with 1/ε∞ of exact exchange, here 0.4. A full shell with a wide gap was tested for a magnetic state only in r²SCAN. There is no spin–orbit coupling, and no thermal or zero-point term. A cell's highest filled and lowest empty Kohn–Sham levels are given where they lie at the guest, shifted for its images, which can put them outside the gap.", "cells": "The film is modelled by 5 periodic cells, with no surface, which were chosen from 8 for a low energy and a wide gap. They were quenched from the melt, with springs to keep hot anions from pairing: 5 by the learned potential NEP89, under 1 GPa, at a median of about 9 K/ps. The learned potential PET-MAD-S 1.6 then annealed each briefly and kept whichever of 210 or more local disturbances lowered it, and r²SCAN+rVV10 relaxed it to zero stress. This record uses 2 of them.", "check_against_measurements": "This film and charge haven't been checked. In the method's main check, which it missed, singly charged ions' barriers in SiO₂ and As₂Se₃ were about a quarter too low. Six looser comparisons were from 56% too low to 31% too high, and four disputed or doubtful measurements were missed by factors of 2 to 9.", "known_errors": "Cells' barriers scatter by a median 21% of their mean. A missed chain leaves a barrier too high, and a missed site too low. Searched twice as hard from another seed, 11 barriers under 2.8 eV moved by a mean of 7% (37% at worst). Higher ones are usually too high: 11 moved by a mean of 12% (39% at worst), mostly downwards. The RPA, at r²SCAN's structures, differed from 113 full shells' barriers by a mean of 4%, and VASP's r²SCAN from 14 barriers by 1%. In cells four times as large, 9 barriers at charge +1 moved by a mean of 1.4%, and 3 other saddles weren't found again. Real films have rarer and deeper traps, and other defects, than a few small cells do.", "film_alone": {"atoms_in_a_cell": {"Mg": 22, "O": 66, "Si": 22}, "density_g_per_cm3": 2.81, "r²SCAN_permittivity_at_Γ_as_a_median_of_three_cells": {"static": 7.14, "optical": 2.53}, "gap_at_Γ_eV": {"r²SCAN": 4.49, "r²SCAN+rVV10": 4.39, "PBEsol": 3.8, "HSE06": 5.57, "DD-PBE0": 7.84}}, "definitions": "A cell's barrier is the highest top on the lowest chain of hops found that takes the guest from its lowest site to a site at least 10 Å away, and counts from the lowest site. The search, in r²SCAN, pulled the guest from the low sites in many directions, ran elastic bands between some of them, converged the saddles that mattered, and relaxed to both sides of each. The other methods were run only at the first site and r²SCAN's one or two highest tops, so they can miss their own highest. It's that atom's own barrier, with no field and no other defect. The charge is the whole cell's, and the barrier has no correction for its images. The film's strain energy is that of its atoms as they stand, with the guest taken away, over the untouched film. Its lasting change compares the last site with the first, each emptied and relaxed. Two of the film's atoms count as bonded up to 0.33 Å over their covalent radii's sum, unless both are Si, Ge, B or P and they share two or more N, O or C neighbours. A bond is listed as broken or made only if their distance also changes by over 0.5 Å, and a metal's contacts with metals, Si or Ge aren't listed.", "this_charge's_mean_energy_over_the_stablest_at_mid-gap_eV": {"r²SCAN": 2.41, "HSE06": 3.13}, "mean_barrier_eV": {"r²SCAN": 2.63, "r²SCAN+rVV10": 2.63, "PBEsol": 2.24, "HSE06": 2.75, "DD-PBE0": 2.93}, "methods_spread_percent_of_r²SCAN's": 26, "methods_agree_on_the_cells'_order": true, "rates": {"about": "log₁₀ of the rate a second of such a move, from each method's mean barrier, with an assumed prefactor of 10¹³ a second, no field, and the film and the charge unchanged. An error of 0.2 eV is 1.5 powers of ten at 400 °C.", "100 °C": {"r²SCAN": -22.5, "r²SCAN+rVV10": -22.5, "PBEsol": -17.3, "HSE06": -24.1, "DD-PBE0": -26.6, "r²SCAN's_slowest_and_fastest_cells": [-22.8, -22.3]}, "400 °C": {"r²SCAN": -6.7, "r²SCAN+rVV10": -6.7, "PBEsol": -3.8, "HSE06": -7.6, "DD-PBE0": -8.9, "r²SCAN's_slowest_and_fastest_cells": [-6.9, -6.6]}}, "by_cell": {"cell 1": {"search": "139 pulls and 7 bands met 80 sites and 13 converged saddles, in 6,693 force calls, of which the last 3,898 gained little or nothing.", "barrier_eV": {"r²SCAN": 2.61, "r²SCAN+rVV10": 2.61, "PBEsol": 2.13, "HSE06": 2.72, "DD-PBE0": 2.89}, "r²SCAN": {"lowest_site": {"film's_bonds_changed": {"made": {"Mg–O": 1}}, "neighbours_Å": "O 2.13, O 2.16, O 2.48, Si 2.59, O 2.63", "guest's_Bader_charge_e": 1.19, "cell's_moment_μB": 5.0, "guest's_Hirshfeld_moment_μB": 4.64, "highest_filled_level": {"over_the_film's_valence_edge_eV": 1.84, "share_on_the_guest": 0.34}, "lowest_empty_level": {"over_the_film's_valence_edge_eV": 4.36, "share_on_the_guest": 0.74}, "film's_strain_energy_eV": 5.25, "atoms_within_3.6_Å_of_the_guest_xyz": "O 1.92 0.10 -0.93; O 0.49 0.42 2.06; O -0.06 -2.48 0.08; Si -2.19 -0.33 -1.35; O -1.35 1.93 1.17; O 2.12 -1.55 1.08; Si -0.25 1.81 2.36; O -1.17 -1.71 -2.23; Si 2.84 -1.09 -0.36; Si 1.01 -2.74 1.29; O 1.52 2.76 -0.60; Si -0.72 -2.99 -1.33; O -3.23 0.84 -0.47; Si -2.66 2.16 0.24; O 0.32 -2.25 2.70"}, "highest_top": {"distance_from_the_lowest_site_Å": 10.0, "film's_bonds_changed_since_then": {"broken": {"Mg–O": 5}, "made": {"Mg–O": 6}}, "neighbours_Å": "O 2.04, O 2.19, O 2.33, Si 2.34, O 2.36, O 2.61", "guest's_Bader_charge_e": 1.03, "cell's_moment_μB": 5.0, "guest's_Hirshfeld_moment_μB": 4.39, "highest_filled_level": {"over_the_film's_valence_edge_eV": 2.44, "share_on_the_guest": 0.36}, "lowest_empty_level": {"over_the_film's_valence_edge_eV": 4.08, "share_on_the_guest": 0.72}, "film's_strain_energy_eV": 5.13, "atoms_within_3.6_Å_of_the_guest_xyz": "O 1.46 1.40 0.23; O -0.27 -0.83 2.01; O 1.33 0.09 -1.91; Si -1.77 -0.88 -1.25; O -1.31 1.29 1.48; Si 2.38 0.50 -0.73; Si -1.83 -0.25 1.74; O -2.40 -0.94 0.40; Mg 0.60 2.10 1.75; O 2.98 -0.75 0.08; O -1.18 -0.38 -2.95; Si 0.39 -0.03 -3.24; O -1.98 -2.47 -1.68"}, "hops": [{"top_eV": 1.24, "neighbours_at_the_top_Å": "O 2.08, O 2.39, O 2.39, Si 2.62, Mg 3.26", "next_site_eV": 0.59, "neighbours_there_Å": "O 2.08, O 2.42, O 2.43, O 2.62, Mg 2.82", "guest_moves_Å": 2.2, "film's_largest_move_Å": 1.3, "lesser_sites_passed": 1}, {"top_eV": 1.8, "neighbours_at_the_top_Å": "O 2.13, O 2.29, O 2.39, Mg 2.48, O 2.53", "next_site_eV": 1.43, "neighbours_there_Å": "O 1.97, O 2.40, O 2.52, O 2.58, Mg 2.62", "guest_moves_Å": 2.5, "film's_largest_move_Å": 1.1, "lesser_sites_passed": 1}, {"top_eV": 1.68, "neighbours_at_the_top_Å": "O 2.27, O 2.29, O 2.33, Mg 2.65", "next_site_eV": 0.41, "neighbours_there_Å": "O 2.03, O 2.23, Mg 2.82, Mg 3.21, Mg 3.29", "guest_moves_Å": 3.9, "film's_largest_move_Å": 1.7, "lesser_sites_passed": 1}, {"top_eV": 0.57, "neighbours_at_the_top_Å": "O 2.07, O 2.22, Mg 2.78, Mg 3.29, Mg 3.33", "next_site_eV": 0.02, "neighbours_there_Å": "O 2.11, O 2.22, O 2.29, Mg 2.79, Mg 3.14", "guest_moves_Å": 0.2, "film's_largest_move_Å": 1.6}, {"top_eV": 1.34, "neighbours_at_the_top_Å": "O 2.07, O 2.15, O 2.65, Mg 2.86", "next_site_eV": 0.99, "neighbours_there_Å": "O 2.02, O 2.09, O 2.26, Si 2.65", "guest_moves_Å": 1.8, "film's_largest_move_Å": 1.2, "lesser_sites_passed": 1}, {"top_eV": 2.61, "neighbours_at_the_top_Å": "O 2.04, O 2.19, O 2.33, Si 2.34, O 2.36, O 2.61", "next_site_eV": 0.69, "neighbours_there_Å": "O 2.13, O 2.25, O 2.47, O 2.51, O 2.58, Si 2.59", "guest_moves_Å": 4.4, "film's_largest_move_Å": 1.1}], "film's_bonds_changed_at_the_end": {"broken": {"Mg–O": 4, "Si–O": 1}, "made": {"Mg–O": 5}}, "lasting_change_in_the_film_eV": 0.15}}, "cell 2": {"search": "11 paths that a learned potential proposed, 336 pulls (46 of them drawing together atoms of the film that had lost a bond) and 13 bands met 214 sites and 62 converged saddles, in 18,403 force calls, of which the last 3,703 gained little or nothing.", "barrier_eV": {"r²SCAN": 2.65, "r²SCAN+rVV10": 2.66, "PBEsol": 2.34, "HSE06": 2.78, "DD-PBE0": 2.97}, "r²SCAN": {"lowest_site": {"film's_bonds_changed": {"broken": {"Mg–O": 8, "Si–O": 2}, "made": {"Mg–O": 5}}, "neighbours_Å": "O 1.97, O 2.11, O 2.14, O 2.21", "guest's_Bader_charge_e": 1.53, "cell's_moment_μB": 5.0, "guest's_Hirshfeld_moment_μB": 4.59, "highest_filled_level": {"over_the_film's_valence_edge_eV": 1.08, "share_on_the_guest": 0.03}, "lowest_empty_level": {"over_the_film's_valence_edge_eV": 4.15, "share_on_the_guest": 0.67}, "film's_strain_energy_eV": 7.08, "atoms_within_3.6_Å_of_the_guest_xyz": "O 1.72 0.35 -0.89; O 0.26 -1.23 1.69; O -2.05 -0.49 0.39; O 0.06 -2.14 -0.58; O -1.28 2.31 -0.79; Si 0.29 -2.67 0.96; O -1.12 1.04 2.51; Si -2.31 0.09 1.96; O 0.60 2.90 1.02; Si 2.32 1.91 -0.98; O 0.09 -1.52 -3.02; Si -3.05 -1.37 -0.63; Si 0.68 -2.65 -2.04; Mg 1.69 -0.98 2.88; Mg 3.02 -1.03 -1.51; Si -0.69 3.51 0.18"}, "highest_top": {"distance_from_the_lowest_site_Å": 4.4, "film's_bonds_changed_since_then": {"made": {"Mg–O": 1, "Si–O": 1}}, "neighbours_Å": "O 1.99, O 2.06, O 2.35, Si 2.41", "guest's_Bader_charge_e": 1.27, "cell's_moment_μB": 5.0, "guest's_Hirshfeld_moment_μB": 4.46, "highest_filled_level": {"over_the_film's_valence_edge_eV": 0.98, "share_on_the_guest": 0.24}, "lowest_empty_level": {"over_the_film's_valence_edge_eV": 2.86, "share_on_the_guest": 0.78}, "film's_strain_energy_eV": 6.9, "atoms_within_3.6_Å_of_the_guest_xyz": "O 0.24 -0.30 1.96; O 0.70 1.05 -1.63; O -1.02 -0.73 -1.98; Si -1.44 -0.76 1.78; O -0.37 2.75 -0.01; Si -0.65 0.75 -2.59; Si 0.85 2.62 -1.01; O 0.35 -2.78 -1.13; Si -0.32 -2.16 -2.46; Mg -0.36 -3.25 0.73; O -1.79 1.79 -2.29; Mg 1.28 1.13 3.01; O 2.35 2.64 -0.36; O -1.37 -2.22 2.43"}, "hops": [{"top_eV": 2.02, "neighbours_at_the_top_Å": "O 2.05, O 2.08, O 2.37, Si 2.46, O 2.56", "next_site_eV": 0.85, "neighbours_there_Å": "O 2.09, O 2.19, O 2.19, O 2.33, Si 2.55", "guest_moves_Å": 4.3, "film's_largest_move_Å": 1.8, "lesser_sites_passed": 3}, {"top_eV": 2.27, "top_is": "the highest point of a pull or a band, as no saddle converged", "neighbours_at_the_top_Å": "O 1.93, O 2.00, Si 2.36, O 2.42", "next_site_eV": 0.46, "neighbours_there_Å": "O 2.04, O 2.10, O 2.13, O 2.33, Si 2.46", "guest_moves_Å": 0.9, "film's_largest_move_Å": 1.5}, {"top_eV": 2.65, "neighbours_at_the_top_Å": "O 1.99, O 2.06, O 2.35, Si 2.41", "next_site_eV": 1.81, "neighbours_there_Å": "O 1.97, O 2.04, O 2.28, O 2.39", "guest_moves_Å": 4.4, "film's_largest_move_Å": 1.3, "lesser_sites_passed": 1}, {"top_eV": 2.09, "neighbours_at_the_top_Å": "O 1.99, O 2.15, O 2.20, O 2.63", "next_site_eV": 1.14, "neighbours_there_Å": "O 1.96, O 2.18, O 2.26, O 2.46, O 2.54, O 2.60", "guest_moves_Å": 3.2, "film's_largest_move_Å": 1.2, "lesser_sites_passed": 1}, {"top_eV": 1.98, "neighbours_at_the_top_Å": "O 1.96, O 1.97, O 2.00, O 2.27", "next_site_eV": 1.15, "neighbours_there_Å": "O 2.06, O 2.08, O 2.17, O 2.20, O 2.29", "guest_moves_Å": 4.1, "film's_largest_move_Å": 1.1}], "film's_bonds_changed_at_the_end": {"broken": {"Mg–O": 1}, "made": {"Mg–O": 3, "Si–O": 1}}, "lasting_change_in_the_film_eV": 0.0}}}, "doubts": ["Some of these results are doubtful; see the notes after them."], "notes_on_the_results": {"doubts": ["In cell 2 the guest leaves the film damaged, so a lower way probably exists, which may be a collective one."]}, "run_times": ["further relaxations at one charge, in r²SCAN at the searches' cutoff, in our DFT code, 2 runs (111 atoms): 117 to 124 s each on one H100.", "a stretch of the search for hops, in r²SCAN at the searches' cutoff, in our DFT code, 3 runs (111 atoms): 666 to 2,454 s each on one H100.", "single points in r²SCAN, with the search for lower states, in our DFT code, 8 runs (110 to 111 atoms): 88 to 1,044 s each on 8 vCPUs (AMD EPYC 9755).", "single points in r²SCAN, then r²SCAN+rVV10, then PBEsol, with the search for lower states, in our DFT code, 4 runs (111 atoms): 187 to 284 s each on 8 vCPUs (AMD EPYC 9755).", "single points in HSE06, then DD-PBE0, with the search for lower states, in our DFT code, 4 runs (111 atoms): 28 to 35 s each on one H100.", "relaxations of the film with the guest taken out, in r²SCAN at the searches' cutoff, in our DFT code, 2 runs (110 atoms): 309 to 391 s each on 4 vCPUs (AMD EPYC 9755).", "searches for saddles and their ends with a learned potential, and not DFT, 2 runs (111 atoms): 604 to 634 s each on one shared H100.", "saddles from proposed paths, in r²SCAN at the searches' cutoff, in our DFT code (111 atoms): 381 s on one H100."]}